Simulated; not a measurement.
{"formula": "BaCoIrGe2", "space_group": "I-4m2", "property": "orbital make-up of the electronic states", "method": {"name": "r²SCAN, with Löwdin's projections of the states", "program": "our DFT code", "known_error": "In our tests on 61 crystals, our DFT code and VASP agreed within 0.05 eV on a centre and 1 point on a share nine times in ten, but another choice of orbitals often changes a share by 10 to 60% of itself, and typically moves a centre by 0.1 eV, or by 0.3 for an early metal's d and 0.7 for a metal's p."}, "notes": ["Our DFT code projects the states on free atoms' orbitals, made orthogonal by Löwdin's method, and our own script averages over energy, so counts and shares are approximate.", "A shell's centre is the mean energy of the middle 80% of its filled states, over all its element's atoms, and its marks are the means around their 10% and 90% points. Its count includes its share of the bonds, so a formally empty shell has one too.", "Energies are from the Fermi level, and states are counted down to −12 eV, or −17 for Ba 5p, Ge 4s and Ge 4p. A shell may have gaps between its marks, so its centre is a mean and needn't be a level. Weight in a distant band can pull a mark far out, and the centre too.", "Densities of states are of both spins, and are converged to about 5%, except beside narrow peaks and in dips. Those at the Fermi level are averaged over about 0.1 eV, so beside a steep edge they take in its tail.", "The rest of the states lies in shells that aren't named, such as most elements' outer s, or in no orbital, as between the atoms. Most metals' empty p shells aren't projected on, so their neighbours' counts and shares take in part of that weight.", "The empty d shell of Ba is projected on for the shares, and not for the counts.", "The d shell of Ba is wide enough to take in part of the neighbours' states, so its weight at the Fermi level can be too high.", "These states are calculated without spin–orbit coupling, which would split Ba 5p and Ir 5d.", "The remaining notes are on the crystal's structure and ground state.", "r²SCAN puts the magnetic metals Cr, Fe and Co too low in energy beside many of their compounds, so one that has been made can seem unstable, most of all where that element is among its competing phases."], "caution": "The crystal's structure or ground state is in some doubt; see the notes after the results.", "structure": {"cell": {"a": 4.092, "c": 12.326}, "sites": [["Ba", "2a", 0, 0, 0], ["Co", "2c", 0, 0.5, 0.25], ["Ir", "2d", 0, 0.5, 0.75], ["Ge", "4e", 0, 0, 0.3503]], "relaxed_in": "r²SCAN", "starting_structure": "a calculated one from the Open Quantum Materials Database"}, "values": {"filled_shells": {"Ba 5p": {"electrons_per_atom": 6.0, "centre_eV": -13.75, "lower_mark_eV": -14.1, "upper_mark_eV": -12.9}, "Co 3d": {"electrons_per_atom": 8.0, "centre_eV": -1.56, "lower_mark_eV": -3.2, "upper_mark_eV": -0.7}, "Ir 5d": {"electrons_per_atom": 8.1, "centre_eV": -3.26, "lower_mark_eV": -5.5, "upper_mark_eV": -1.2}, "Ge 4s": {"electrons_per_atom": 1.6, "centre_eV": -8.98, "lower_mark_eV": -10.4, "upper_mark_eV": -3.8}, "Ge 4p": {"electrons_per_atom": 3.1, "centre_eV": -3.3, "lower_mark_eV": -5.9, "upper_mark_eV": -1.1}}, "states_at_the_fermi_level_per_eV_per_atom": 0.26, "mean_states_per_eV_per_atom_in_ranges_from_the_fermi_level": {"−1.5 to 0 eV": 0.88, "−0.3 to 0 eV": 0.31, "0 to 0.3 eV": 0.3, "0 to 1.5 eV": 0.59}, "shares_at_the_fermi_level_percent": {"Co 3d": 35, "Ge 4p": 27, "Ir 5d": 14, "Ba 5d": 11, "Ge 4s": 5, "the rest": 7}, "states_at_the_fermi_level_per_eV_per_atom_of_its_element": {"Ba 5d": 0.15, "Co 3d": 0.45, "Ir 5d": 0.18, "Ge 4s": 0.032, "Ge 4p": 0.18}}, "ground_state": {"method": "r²SCAN", "program": "our DFT code", "energy_above_hull_meV_per_atom": 40, "magnetic_order": "antiferromagnetic", "kind_of_order_is_decided_in_this_method": false}, "notes_on_the_results": {"notes": ["Within 1.5 eV of the Fermi level the density of states, per eV and atom and averaged over about 0.1 eV, is highest (1.48) at −0.95 eV. It stays above half of that from −2.43 to −0.63 eV, which reaches beyond those 1.5 eV. Within 1.5 eV of the Fermi level it is lowest (0.26) at the Fermi level.", "The remaining notes are on the crystal's structure and ground state.", "The magnetic order is undecided, since the lowest states are too close to rank with confidence. Only some starts reach its moments, and DFT often gives such a metal moments that the real one lacks, so this one's may not be real."]}, "run_times": {"this_property": ["Our DFT code, r²SCAN single point with density of states, 2 runs (10 atoms, 405 k-points, 2,601-point k-mesh for the density of states, spin-polarised): 2.9 to 3.1 min each on 16 vCPUs (AMD EPYC).", "Of these, the runs added for the analysis of the shells (methods run: r²SCAN) used 50 vCPU-minutes.", "Of these, the runs added for the analysis of the Fermi level (methods run: r²SCAN) used 46 vCPU-minutes.", "A calculation may also rest on runs that weren't added for it."]}}